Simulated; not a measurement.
{"formula": "Fe2Cl13", "space_group": "P-1", "property": "magnetic ground state among collinear orders", "method": {"name": "r²SCAN+U+rVV10 (U = 2.5 eV on Fe)", "program": "dft", "known_error": "On oxides and halides with a U in our tests, it told rightly whether a magnet has a net moment or is an antiferromagnet in 158 of 184, missed measured ordered moments by 0.3 μB on average, and gave an order to 10 of 11 that really have none. Its competing phases and elements may have used any of our builds. Put on one zero, their energies agreed within 0.13 meV per atom in nine of ten, but about one magnetic run in fifty ended in another state."}, "notes": ["The moments are spins alone, and a site's is that within a sphere whose radius is about 0.4 of its atom's shortest bond.", "A label such as Cl2 counts that element's sites, in the structure's order.", "In our tests on five chlorides and bromides, the gap in r²SCAN with a U was up to 1.5 eV too narrow."], "caution": "Some of these results are doubtful; see the notes after them.", "values": {"magnetic_order": "antiferromagnetic", "kind_of_order_is_decided_in_this_method": true, "net_moment_μB_per_formula_unit": 0.0, "site_moments_μB": {"Fe": [3.8, -3.8], "Cl2": [0.14, -0.14], "Cl6": [0.17, -0.17], "Cl7": [0.16, -0.16]}, "list_of_orders": [{"order": "the ground state's order (spins opposed in all of the Fe–Fe pairs at 4.64 Å, none at 5.30 Å, none at 5.77 Å and all at 5.80 Å)", "energy_meV_per_magnetic_atom": -52}, {"order": "spins opposed in all of the Fe–Fe pairs at 4.64 Å, none at 5.30 Å, none at 5.77 Å and none at 5.80 Å", "energy_meV_per_magnetic_atom": -52}, {"order": "spins opposed in all of the Fe–Fe pairs at 4.64 Å, all at 5.30 Å, none at 5.77 Å and all at 5.80 Å", "energy_meV_per_magnetic_atom": -10.7}, {"order": "spins opposed in all of the Fe–Fe pairs at 4.64 Å, all at 5.30 Å, none at 5.77 Å and none at 5.80 Å", "energy_meV_per_magnetic_atom": -10.0}, {"order": "parallel spins", "energy_meV_per_magnetic_atom": 0}]}, "structure": {"cell": {"a": 8.301, "b": 7.723, "c": 8.761, "alpha": 74.65, "beta": 57.41, "gamma": 61.19}, "sites": [["Fe", "2i", -0.2288, 0.2913, 0.1596], ["Cl", "1a", 0, 0, 0], ["Cl", "2i", 0.063, 0.6172, 0.7797], ["Cl", "2i", 0.0764, 0.234, 0.5575], ["Cl", "2i", 0.1742, 0.8258, 0.3342], ["Cl", "2i", 0.4882, 0.0101, 0.8903], ["Cl", "2i", 0.51, 0.2486, 0.3997], ["Cl", "2i", 0.3238, 0.4951, 0.0351]], "relaxed_in": "r²SCAN+U+rVV10 (U = 2.5 eV on Fe)", "starting_structure": "a calculated one from the Alexandria database"}, "ground_state": {"method": "r²SCAN+U+rVV10", "program": "dft", "energy_above_hull_meV_per_atom": 75}, "notes_on_the_results": {"notes": ["By their coarse meshes of k-points, the list's energies can be several meV off.", "Some of its opposed spins lie within one molecule or ion, so they may only be paired there, with no long-range order.", "The crystal's relaxation moved far from the starting structure.", "Spins are opposed in all of the Fe–Fe pairs at 4.61 Å and in none at 5.31 Å. The spins form alternating (011) layers, 5.0 Å apart. The pairs that Cl bridges at over 140° are Fe–Cl–Fe at 4.61 Å (180°), all opposed.", "This is the lowest state found from 22 collinear starts. The list's distances and energies, per Fe, are from rougher runs with fewer k-points, on the structure relaxed from parallel spins. With the two compared states relaxed and with the full k-points, this state lies 54 meV per Fe below parallel spins. The list leaves out further states, from −0.9 up.", "The electrons with a U may settle in several states, and this is the lowest that a search found in this cell."]}}